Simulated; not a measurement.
{"what": "Modifying a surface, as before an etch: added I, on bare Al(110)", "coverage": "8 I atoms in the cell, which is 8.9 per nm², or 1 for each (1×1) cell of the unreconstructed face", "series": "The coverage changes, through 1, 2, 4, 6, 8 and 12 in the cell.", "method": "Plane-wave PAW DFT in our DFT code, with a smooth cutoff centred on 570 eV, a shifted 3×4 mesh, a dipole correction, and Gaussian smearing of 0.2 eV, extrapolated to zero. Slabs and gases were relaxed in r²SCAN+rVV10. RPBE and rev-vdW-DF2 are single points on the r²SCAN+rVV10 structures and lattice, and of those only rev-vdW-DF2 has dispersion. The cell keeps the untreated lattice, so a modified layer can be strained. Energies have no zero-point, thermal or spin–orbit terms, and none is a barrier. Each slab's energy had a search for lower electronic states, spin-polarised ones included. Each gas is the lowest of a few shapes, in each functional's own lowest spin, which needn't be the measured ground state.", "starting_surface": "Al₆₄, over 90.0 Å². The slab was cut from the bulk crystal, with 8 atomic layers. The lowest 3 are held at the bulk's places.", "search": "Basin hopping with short anneals, on the learned potentials PET-MAD-XS and PET-MAD-S (1.6), which have no spin, tried 10,018 structures, with the added atoms on the surface, in its bonds and beneath it. From the lowest, 400 more were tried on another learned potential. In at least one round the lowest there didn't count, as part of its layer had come off or stood too high. The lowest structures at a lower coverage (repeated at other sites), at a neighbouring coverage (after a further search) and with other added elements were also tried here, first on a learned potential. The surface's own atoms could move, but none was added or lost. A structure didn't count if a molecule had come off, if two like added atoms had bonded, if one lay among the held atoms, or if it stood over 6 Å above the starting top. DFT calculated 20 of them and relaxed 13, with PET-MAD-S choosing the optimiser's steps. DFT ranked them without spin, apart from the few that had a search for lower states. The lowest in this cell needn't be the real surface's form, nor one that it can reach.", "known_errors": "This kind's check against measurements passed for structures, and missed for energies and levels. In r²SCAN+rVV10, 25 bond lengths of adatoms on metals, Si and Ge were off by a mean 1.3% (0.03 Å), and the commonest site was right in all 30 layers, though for I on Ni(100) the lowest structure was a rebuilt one, and not the measured overlayer. It overbound H, O, Cl and I on metals by a mean 12% of the bond to the free atom (0.41 eV in 14 cases, against a mark of 8%), and by 28% in the four with a halogen. On those 14, rev-vdW-DF2 erred by 12% and RPBE by 5%. They take the lowest calculated coverage, which can be below the measured one. In r²SCAN+rVV10, eight changes of a work function, ionisation energy or electron affinity were off by a mean 38% (0.51 eV, against a mark of 25%), and 11 of 12 measured signs were right. The largest error was 87% (2.6 eV), for O on diamond, where the search found a rebuilt layer that the real surface needn't have. Against nine measured enthalpies of reactions among main-group gases, the bare electronic energies were off by a mean 2% (0.16 eV) in r²SCAN+rVV10, 8% in RPBE, 5% in rev-vdW-DF2 and 2% in HSE06. Against four of tungsten's fluorides, which also lack spin–orbit coupling, r²SCAN+rVV10 overbound by a mean 7% (0.9 eV). Removal energies haven't been checked against measurements, and aren't etch rates. They can jump by several eV between coverages, with how well the hole heals. Of about 1,600 whose remaining atoms another calculation also reached, a fifth were over 10% lower with the rest in its lowest known form. RPBE's removal energies can be far below the others'. In one test each on Si, TiN and HfO₂, relaxing the slabs in RPBE at its own volume raised them by 1, 5 and 19% (up to 0.65 eV), which closed under a fifth of that difference. A second search, twice as hard and from another seed, ended over 0.05 eV a cell above or below the first in 3 of 78 plain overlayers, and in 33 of 76 rebuilt layers. Those 33 differed by a median 3% of the mean reaction energy (0.04 eV), and four by over 10%. On the same structures and one k-point, VASP differed from our DFT code by a mean 0.7% in both 173 reaction energies (0.01 eV) and 100 removal energies (0.03 eV). Lower structures can still have been missed. A rebuilt layer's shift of levels depends on the structure that its search ended in, which all the methods share. In 76 such layers a second search moved it by a mean 22% (0.24 eV) in r²SCAN+rVV10, and by up to 2 eV, with a change of sign. It moved 78 plain overlayers' shifts by a mean 4%, and seven of those by 0.05 to 0.5 eV.", "lowest_structure_in_r²SCAN+rVV10": "Back bonds broken in the cell: 7. Added atoms that lie beneath a neighbour: 2. Atoms other than H, N, O, S and halogens that lie over 1.2 Å from the starting places that they best match: 1 Al (up to 5.9 Å; 1 lifted by over 1.5 Å, and at most 4.4).", "reaction_energies_eV (negative is downhill)": [{"reaction": "1/2 I₂(g) → I(surface)", "mean_from_the_starting_surface": {"r²SCAN+rVV10": -1.54, "RPBE": -1.01, "rev-vdW-DF2": -1.41}, "methods_on_its_sign": "they agree", "mean_from_6_to_8_in_the_cell": {"r²SCAN+rVV10": -1.25, "RPBE": -0.9, "rev-vdW-DF2": -1.18}}, {"reaction": "I(g) → I(surface)", "mean_from_the_starting_surface": {"r²SCAN+rVV10": -2.58, "RPBE": -2.01, "rev-vdW-DF2": -2.53}, "methods_on_its_sign": "they agree"}, {"reaction": "HI(g) → I(surface) + 1/2 H₂(g)", "mean_from_the_starting_surface": {"r²SCAN+rVV10": -1.49, "RPBE": -0.97, "rev-vdW-DF2": -1.4}, "methods_on_its_sign": "they agree"}], "taking_off_an_atom": {"about": "The energy to take one atom of the surface into the gas, alone or with ligands from within 5 Å. PET-MAD-S ranked up to 12 unlike atoms that have enough within that reach, mostly with only their own and the nearest others, and DFT relaxed what the easiest of those left behind. That had no further search, so each value is an upper bound on its reaction's energy in this cell. A lone atom was taken from a modified site. Bonds and moves are net changes, since a like atom can drop into the hole. Only these products were tried.", "from_this_surface": [{"leaves_as": "AlI₂(g)", "its_unpaired_electrons_in_r²SCAN+rVV10": 1, "energy_eV": {"r²SCAN+rVV10": 2.24, "RPBE": 1.38, "rev-vdW-DF2": 2.09}, "methods_on_the_sign": "they agree", "bonds_cut": {"Al–I": 2}, "net_bonds_gained_by_the_rest": {"Al–I": 1}, "its_ligands": "It had 2 of its 2 ligands already.", "atoms_tried": 1, "largest_move_of_the_rest_Å": 0.82}, {"leaves_as": "AlI₃(g)", "its_unpaired_electrons_in_r²SCAN+rVV10": 0, "energy_eV": {"r²SCAN+rVV10": 1.21, "RPBE": -0.15, "rev-vdW-DF2": 1.14}, "methods_on_the_sign": "they disagree, though the two with dispersion agree", "bonds_cut": {"Al–I": 2}, "its_ligands": "It had 3 of its 3 ligands already.", "atoms_tried": 1, "largest_move_of_the_rest_Å": 0.54}], "from_the_starting_surface": [{"leaves_as": "Al(g)", "its_unpaired_electrons_in_r²SCAN+rVV10": 1, "energy_eV": {"r²SCAN+rVV10": 3.92, "RPBE": 3.27, "rev-vdW-DF2": 3.48}, "methods_on_the_sign": "they agree", "bonds_cut": {"Al–Al": 7}, "atoms_tried": 3, "largest_move_of_the_rest_Å": 0.09}], "gave_no_value": ["AlI"]}, "the_modified_layer": {"about": "All in r²SCAN+rVV10, as means over each group. For the surface's own atoms, two numbers are the values before and after the modification. Bonds are judged by distance. A back bond joins two of the starting surface's atoms, other than H and terminal groups, and counts as broken once it's 25% longer or another atom has gone into it. ICOHP (more negative for a stronger covalent bond, and not a bond energy) and the bond order ICOBI come from our DFT code's own, still provisional projection, and compare only between bonds of the same elements. Bader's charges are left out where their basins are in doubt. Löwdin's depend on the projection, and show only trends.", "added_atoms": [{"atoms": "4 I, bonded to 1 Al", "height_over_those_Å": 1.82, "Bader_charge_e": -0.7, "Löwdin_charge_e": -0.11, "I–Al": {"length_Å": 2.509, "range_Å": [2.48, 2.56], "ICOHP_eV": -5.69, "ICOBI": 0.95}}, {"atoms": "2 I, bonded to 2 Al", "height_over_those_Å": 2.28, "Bader_charge_e": -0.71, "Löwdin_charge_e": 0.08, "I–Al": {"length_Å": 2.739, "range_Å": [2.58, 3.0], "ICOHP_eV": -3.43, "ICOBI": 0.57}}, {"atoms": "2 I, bonded to 2 Al, with at least one of those over 0.6 Å above it", "height_over_those_Å": 0.52, "Bader_charge_e": -0.76, "Löwdin_charge_e": 0.06, "I–Al": {"length_Å": 2.709, "range_Å": [2.6, 2.87], "ICOHP_eV": -3.88, "ICOBI": 0.62}}], "lowest_and_highest_added_atom_over_the_starting_top_Å": [1.97, 5.75], "mean_distance_to_the_nearest_like_added_atom_Å": {"I": 3.8}, "the_surface's_atoms": [{"atoms": "6 Al, bonded to 1 I of the added atoms", "rise_Å": -0.03, "Bader_charge_e": [-0.07, 0.36], "change_of_Löwdin_charge_e": 0.04, "back_bonds_an_atom": {"before": 7.0, "kept": 6.7, "broken": 0.3}, "kept_back_bonds": {"to": "Al", "length_Å": [2.788, 2.78], "ICOHP_eV": [-2.19, -2.16], "ICOBI": [0.365, 0.328]}}, {"atoms": "1 Al, bonded to 2 I of the added atoms", "rise_Å": 0.11, "Bader_charge_e": [-0.07, 0.52], "change_of_Löwdin_charge_e": 0.11, "back_bonds_an_atom": {"before": 7.0, "kept": 7.0}, "kept_back_bonds": {"to": "Al", "length_Å": [2.789, 2.854], "ICOHP_eV": [-2.21, -1.81], "ICOBI": [0.37, 0.276]}}, {"atoms": "1 lifted Al, bonded to 4 I of the added atoms", "rise_Å": 4.38, "Bader_charge_e": [-0.07, 2.2], "change_of_Löwdin_charge_e": 0.29, "back_bonds_an_atom": {"before": 7.0, "kept": 0.0, "broken": 7.0}}], "broken_back_bonds_in_the_cell": 7}, "levels_eV": {"work_function_before_and_after": {"r²SCAN+rVV10": [4.18, 5.36], "RPBE": [4.03, 5.14], "rev-vdW-DF2": [4.26, 5.38]}, "its_change": {"r²SCAN+rVV10": 1.18, "RPBE": 1.11, "rev-vdW-DF2": 1.12}}, "other_structures": {"others_that_r²SCAN+rVV10_relaxed_to_within_0.01_to_0.2_eV_a_cell": 4, "some_with_other_sites_or_bonds (which needn't be the next lowest)": [{"r²SCAN+rVV10_energy_above_this_one_eV_a_cell": 0.24, "added_atoms": "4 I bonded to 2 Al; 2 I bonded to 1 Al; 2 I bonded to 2 Al, with at least one of those over 0.6 Å above it. Broken bonds of the surface's own: 7."}, {"r²SCAN+rVV10_energy_above_this_one_eV_a_cell": 3.05, "added_atoms": "4 I bonded to 1 Al; 4 I bonded to 2 Al. Broken bonds of the surface's own: 0."}]}, "structure": {"about": "Relaxed in r²SCAN+rVV10, in Cartesian Å, and without its 40 deepest atoms.", "cell": [[11.281, 0.0, 0.0], [0.0, 7.977, 0.0], [0.0, 0.0, 29.0]], "added": ["I 7.90 6.02 17.56", "I 6.99 2.13 17.47", "I 5.26 7.63 14.66", "I 11.15 4.09 14.45", "I 9.24 0.28 14.39", "I 3.66 3.72 14.17", "I 7.41 4.11 14.03", "I 1.56 7.93 13.79"], "others": ["Al 7.32 0.03 16.19", "Al 5.62 3.98 11.92", "Al 0.01 4.00 11.90", "Al 5.68 7.96 11.84", "Al 8.40 0.01 11.81", "Al 2.78 3.98 11.75", "Al 8.56 4.00 11.70", "Al 2.95 0.01 11.70", "Al 9.90 6.03 10.52", "Al 9.90 1.96 10.51", "Al 4.27 5.94 10.50", "Al 7.05 2.01 10.48", "Al 4.28 2.02 10.46", "Al 7.05 5.97 10.46", "Al 1.40 5.95 10.45", "Al 1.39 2.02 10.45", "Al 0.01 0.00 9.11", "Al 5.64 7.97 9.02", "Al 8.47 0.00 9.00", "Al 2.78 7.97 9.00", "Al 11.27 3.99 8.97", "Al 5.66 3.99 8.97", "Al 2.84 3.99 8.97", "Al 8.47 3.99 8.97"]}, "run_times": ["r²SCAN+rVV10 relaxation of the starting surface in our DFT code, with other functionals' single points (64 atoms): 290 s on 16 vCPUs (AMD EPYC).", "r²SCAN+rVV10 relaxations of a gas in our DFT code, with other functionals' single points, 7 runs (1 to 4 atoms): 29 to 2,811 s each on 8 vCPUs (AMD EPYC, Intel Xeon).", "relaxations with the treatment undone, on the learned potential PET-MAD-S (1.6): 26 s on 32 vCPUs (AMD EPYC 9755).", "r²SCAN+rVV10 relaxations of the surfaces that products leave behind, in our DFT code, with other functionals' single points, 3 runs (63 to 70 atoms): 197 to 1,441 s each on 32 vCPUs (AMD EPYC, AMD EPYC 9755).", "basin hopping on the learned potentials PET-MAD-XS and PET-MAD-S (1.6), 3 runs (72 atoms): 830 to 1,861 s each on 16 vCPUs (AMD EPYC, Intel Xeon).", "random changes to structures, with no calculation, 2 runs: 4 to 5 s each on 4 vCPUs (AMD EPYC, Intel Xeon).", "relaxations with a learned potential, and not DFT, 5 runs (72 atoms): 1 to 29 s each on one shared H100.", "r²SCAN+rVV10 relaxations of a coverage's candidates in our DFT code, with other functionals' single points (72 atoms): 1,487 s on 32 vCPUs (AMD EPYC)."]}